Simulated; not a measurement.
{"material": "amorphous Ge₀.₉Si₀.₁O₂ on 4H-SiC", "family": "amorphous insulators on GaN and silicon carbide", "design": {"channel": "4H-SiC", "host": "Ge", "guest": "Si", "share": 0.1, "nitrogen": 0}, "what": "one periodic stack of amorphous Ge₀.₉Si₀.₁O₂ and 4H-SiC(0001), with two interfaces", "formula": "C120Ge32H24O84Si124", "method": "Quenched from the melt with the learned potential PET-MAD, and partly relaxed in r²SCAN with the channel's inner planes held. The barriers use this stack's line-up, HSE06 edges for the channel, and dielectric-dependent PBE0 edges for the vibrating glass. The channel is two mirrored halves, whose backs are capped with hydrogen and face each other across a gap.", "check_against_measurements": {"summary": "Barriers for holes were compared with 18 photoemission values from three groups, mostly of simple oxides on GaN. A change of insulator within one group's values was 0.63 eV off, against 1.03 eV for predicting no change, but among the metal oxides alone it was hardly better than predicting no change. Barriers for electrons failed the same check (1.6 eV off, no better than no change), and oxynitrides, the interface's own dipole and the other properties are unchecked.", "properties": {"barrier for holes": {"bar": "missed, with an error in a change of 0.63 eV, where 0.5 was allowed and predicting no change gives 1.03", "least_change_taken_as_resolved": "0.65 eV"}}, "failed": {"barrier for electrons": "an error in a change of 1.63 eV, against a bar of 0.50 and 1.60 for predicting no change"}}, "known_limit": "Against 12 measured cases on GaN and SiC, ten of this method's conduction edges were within about 0.8 eV, as often high as low. MgO's was about 3 eV too low, and that of an oxide of Al and Ti 1.5 eV too high. So a change in the barrier for electrons between insulators was no better than predicting none.", "caveats": ["By our own rule, a cell is partly crystallised if its cations' strongest Bragg peak is over half a perfect crystal's. Glassy ones have 0.15 to 0.4 of it, and some lie between.", "The hybrid's gaps of these glasses can miss those of real films by about 2 eV either way. Silica's is 9.9 eV against a measured 8.9 (Afanas'ev and Stesmans, 2000), and MgO's barriers on GaN are 2.3 eV for holes and 0.1 for electrons, against a measured 1.2 and 2.8 (Supardan and colleagues, 2019)."], "quench_ps": 14.1, "partly_crystallised": false, "strongest_bragg_peak_of_the_cations": 0.271, "barriers_ev": {"electrons": -0.302, "holes": 4.426}, "r2scan_gap_at_one_k_point_ev": 0.816, "largest_force_left_ev_angstrom": 0.08, "structure_from_learned_potential": {"lattice_angstrom": [[9.228, 5.328, 0.0], [-9.228, 5.328, 0.0], [0.0, 0.0, 47.147]], "sites_fractional": [["Si", 0.9991, 0.5068, 0.581], ["Si", 0.1667, 0.8411, 0.5812], ["Si", 0.0021, 0.0006, 0.5817], ["Si", 0.1655, 0.3387, 0.5784], ["Si", 0.3371, 0.6815, 0.5834], ["Si", 0.3313, 0.1736, 0.5804], ["Si", 0.492, 0.4995, 0.5837], ["Si", 0.6713, 0.8419, 0.5813], ["Si", 0.5042, 0.0086, 0.5802], ["Si", 0.6678, 0.3382, 0.5803], ["Si", 0.832, 0.6691, 0.5794], ["Si", 0.8423, 0.1763, 0.5824], ["C", 0.1681, 0.6737, 0.5691], ["C", 0.3345, 0.0063, 0.568], ["C", 0.1643, 0.1688, 0.5667], ["C", 0.3341, 0.51, 0.5687], ["C", 0.5031, 0.8402, 0.5679], ["C", 0.5001, 0.3385, 0.5681], ["C", 0.6621, 0.6681, 0.5692], ["C", 0.8385, 0.0069, 0.5685], ["C", 0.6724, 0.1728, 0.5682], ["C", 0.8334, 0.5036, 0.5664], ["C", 0.9997, 0.836, 0.5671], ["C", 0.0007, 0.3415, 0.5672], ["Si", 0.1671, 0.6677, 0.5284], ["Si", 0.3333, 0.001, 0.5279], ["Si", 0.1658, 0.1662, 0.5274], ["Si", 0.3343, 0.5028, 0.5283], ["Si", 0.5003, 0.8339, 0.528], ["Si", 0.5, 0.3346, 0.5281], ["Si", 0.6648, 0.6662, 0.5285], ["Si", 0.8345, 0.0014, 0.5282], ["Si", 0.668, 0.1676, 0.528], ["Si", 0.8334, 0.5003, 0.5273], ["Si", 0.0001, 0.8339, 0.5276], ["Si", 0.9995, 0.3345, 0.5276], ["C", 0.1667, 0.5, 0.5146], ["C", 0.3333, 0.8333, 0.5146], ["C", 0.1667, 1.0, 0.5146], ["C", 0.3333, 0.3333, 0.5146], ["C", 0.5, 0.6667, 0.5146], ["C", 0.5, 0.1667, 0.5146], ["C", 0.6667, 0.5, 0.5146], ["C", 0.8333, 0.8333, 0.5146], ["C", 0.6667, 1.0, 0.5146], ["C", 0.8333, 0.3333, 0.5146], ["C", 0.0, 0.6667, 0.5146], ["C", 0.0, 0.1667, 0.5146], ["Si", 0.1667, 0.5, 0.4744], ["Si", 0.3333, 0.8333, 0.4744], ["Si", 0.1667, 1.0, 0.4744], ["Si", 0.3333, 0.3333, 0.4744], ["Si", 0.5, 0.6667, 0.4744], ["Si", 0.5, 0.1667, 0.4744], ["Si", 0.6667, 0.5, 0.4744], ["Si", 0.8333, 0.8333, 0.4744], ["Si", 0.6667, 1.0, 0.4744], ["Si", 0.8333, 0.3333, 0.4744], ["Si", 0.0, 0.6667, 0.4744], ["Si", 0.0, 0.1667, 0.4744], ["C", 0.1667, 0.6667, 0.4611], ["C", 0.3333, 0.0, 0.4611], ["C", 0.1667, 0.1667, 0.4611], ["C", 0.3333, 0.5, 0.4611], ["C", 0.5, 0.8333, 0.4611], ["C", 0.5, 0.3333, 0.4611], ["C", 0.6667, 0.6667, 0.4611], ["C", 0.8333, 0.0, 0.4611], ["C", 0.6667, 0.1667, 0.4611], ["C", 0.8333, 0.5, 0.4611], ["C", 0.0, 0.8333, 0.4611], ["C", 0.0, 0.3333, 0.4611], ["Si", 0.1667, 0.6667, 0.421], ["Si", 0.3333, 0.0, 0.421], ["Si", 0.1667, 0.1667, 0.421], ["Si", 0.3333, 0.5, 0.421], ["Si", 0.5, 0.8333, 0.421], ["Si", 0.5, 0.3333, 0.421], ["Si", 0.6667, 0.6667, 0.421], ["Si", 0.8333, 0.0, 0.421], ["Si", 0.6667, 0.1667, 0.421], ["Si", 0.8333, 0.5, 0.421], ["Si", 0.0, 0.8333, 0.421], ["Si", 0.0, 0.3333, 0.421], ["C", 1.0, 0.5, 0.4078], ["C", 0.1667, 0.8333, 0.4078], ["C", 0.0, 0.0, 0.4078], ["C", 0.1667, 0.3333, 0.4078], ["C", 0.3333, 0.6667, 0.4078], ["C", 0.3333, 0.1667, 0.4078], ["C", 0.5, 0.5, 0.4078], ["C", 0.6667, 0.8333, 0.4078], ["C", 0.5, 1.0, 0.4078], ["C", 0.6667, 0.3333, 0.4078], ["C", 0.8333, 0.6667, 0.4078], ["C", 0.8333, 0.1667, 0.4078], ["Si", 1.0, 0.5, 0.3676], ["Si", 0.1667, 0.8333, 0.3676], ["Si", 0.0, 0.0, 0.3676], ["Si", 0.1667, 0.3333, 0.3676], ["Si", 0.3333, 0.6667, 0.3676], ["Si", 0.3333, 0.1667, 0.3676], ["Si", 0.5, 0.5, 0.3676], ["Si", 0.6667, 0.8333, 0.3676], ["Si", 0.5, 1.0, 0.3676], ["Si", 0.6667, 0.3333, 0.3676], ["Si", 0.8333, 0.6667, 0.3676], ["Si", 0.8333, 0.1667, 0.3676], ["C", 0.1667, 0.6667, 0.3543], ["C", 0.3333, 0.0, 0.3543], ["C", 0.1667, 0.1667, 0.3543], ["C", 0.3333, 0.5, 0.3543], ["C", 0.5, 0.8333, 0.3543], ["C", 0.5, 0.3333, 0.3543], ["C", 0.6667, 0.6667, 0.3543], ["C", 0.8333, 0.0, 0.3543], ["C", 0.6667, 0.1667, 0.3543], ["C", 0.8333, 0.5, 0.3543], ["C", 0.0, 0.8333, 0.3543], ["C", 0.0, 0.3333, 0.3543], ["H", 0.1667, 0.6667, 0.3316], ["H", 0.3333, 0.0, 0.3316], ["H", 0.1667, 0.1667, 0.3316], ["H", 0.3333, 0.5, 0.3316], ["H", 0.5, 0.8333, 0.3316], ["H", 0.5, 0.3333, 0.3316], ["H", 0.6667, 0.6667, 0.3316], ["H", 0.8333, 0.0, 0.3316], ["H", 0.6667, 0.1667, 0.3316], ["H", 0.8333, 0.5, 0.3316], ["H", 0.0, 0.8333, 0.3316], ["H", 0.0, 0.3333, 0.3316], ["Si", 0.0023, 0.4998, 0.9995], ["Si", 0.1686, 0.8317, 0.0002], ["Si", 0.0011, 0.0031, 0.0009], ["Si", 0.1675, 0.3351, 0.0009], ["Si", 0.3265, 0.6603, 0.998], ["Si", 0.3305, 0.1669, 0.001], ["Si", 0.4999, 0.5023, 0.9972], ["Si", 0.6695, 0.8368, 0.9991], ["Si", 0.5002, 0.0054, 0.998], ["Si", 0.6642, 0.3334, 0.9998], ["Si", 0.8358, 0.6677, 0.0003], ["Si", 0.8346, 0.1691, 0.0001], ["C", 0.166, 0.6661, 0.0138], ["C", 0.3339, 0.0008, 0.0133], ["C", 0.1661, 0.1681, 0.0143], ["C", 0.3359, 0.501, 0.0131], ["C", 0.4977, 0.8339, 0.0105], ["C", 0.4985, 0.3357, 0.0127], ["C", 0.6667, 0.6674, 0.0122], ["C", 0.8339, 0.0017, 0.0135], ["C", 0.6662, 0.1675, 0.0131], ["C", 0.8335, 0.4991, 0.0127], ["C", 0.0021, 0.8354, 0.0133], ["C", 0.0003, 0.3338, 0.014], ["Si", 0.1667, 0.6664, 0.0533], ["Si", 0.3338, 0.9999, 0.0532], ["Si", 0.1666, 0.1671, 0.0538], ["Si", 0.3344, 0.5005, 0.0529], ["Si", 0.4991, 0.8334, 0.0521], ["Si", 0.4997, 0.3344, 0.053], ["Si", 0.666, 0.6663, 0.0527], ["Si", 0.8333, 0.0003, 0.0534], ["Si", 0.6663, 0.1666, 0.0531], ["Si", 0.8335, 0.4996, 0.053], ["Si", 0.0004, 0.8336, 0.0533], ["Si", 1.0, 0.3335, 0.0535], ["C", 0.1667, 0.5, 0.0666], ["C", 0.3333, 0.8333, 0.0666], ["C", 0.1667, 1.0, 0.0666], ["C", 0.3333, 0.3333, 0.0666], ["C", 0.5, 0.6667, 0.0666], ["C", 0.5, 0.1667, 0.0666], ["C", 0.6667, 0.5, 0.0666], ["C", 0.8333, 0.8333, 0.0666], ["C", 0.6667, 1.0, 0.0666], ["C", 0.8333, 0.3333, 0.0666], ["C", 0.0, 0.6667, 0.0666], ["C", 0.0, 0.1667, 0.0666], ["Si", 0.1667, 0.5, 0.1068], ["Si", 0.3333, 0.8333, 0.1068], ["Si", 0.1667, 1.0, 0.1068], ["Si", 0.3333, 0.3333, 0.1068], ["Si", 0.5, 0.6667, 0.1068], ["Si", 0.5, 0.1667, 0.1068], ["Si", 0.6667, 0.5, 0.1068], ["Si", 0.8333, 0.8333, 0.1068], ["Si", 0.6667, 1.0, 0.1068], ["Si", 0.8333, 0.3333, 0.1068], ["Si", 0.0, 0.6667, 0.1068], ["Si", 0.0, 0.1667, 0.1068], ["C", 0.1667, 0.6667, 0.1202], ["C", 0.3333, 0.0, 0.1202], ["C", 0.1667, 0.1667, 0.1202], ["C", 0.3333, 0.5, 0.1202], ["C", 0.5, 0.8333, 0.1202], ["C", 0.5, 0.3333, 0.1202], ["C", 0.6667, 0.6667, 0.1202], ["C", 0.8333, 0.0, 0.1202], ["C", 0.6667, 0.1667, 0.1202], ["C", 0.8333, 0.5, 0.1202], ["C", 0.0, 0.8333, 0.1202], ["C", 0.0, 0.3333, 0.1202], ["Si", 0.1667, 0.6667, 0.1602], ["Si", 0.3333, 0.0, 0.1602], ["Si", 0.1667, 0.1667, 0.1602], ["Si", 0.3333, 0.5, 0.1602], ["Si", 0.5, 0.8333, 0.1602], ["Si", 0.5, 0.3333, 0.1602], ["Si", 0.6667, 0.6667, 0.1602], ["Si", 0.8333, 0.0, 0.1602], ["Si", 0.6667, 0.1667, 0.1602], ["Si", 0.8333, 0.5, 0.1602], ["Si", 0.0, 0.8333, 0.1602], ["Si", 0.0, 0.3333, 0.1602], ["C", 1.0, 0.5, 0.1735], ["C", 0.1667, 0.8333, 0.1735], ["C", 0.0, 0.0, 0.1735], ["C", 0.1667, 0.3333, 0.1735], ["C", 0.3333, 0.6667, 0.1735], ["C", 0.3333, 0.1667, 0.1735], ["C", 0.5, 0.5, 0.1735], ["C", 0.6667, 0.8333, 0.1735], ["C", 0.5, 1.0, 0.1735], ["C", 0.6667, 0.3333, 0.1735], ["C", 0.8333, 0.6667, 0.1735], ["C", 0.8333, 0.1667, 0.1735], ["Si", 1.0, 0.5, 0.2136], ["Si", 0.1667, 0.8333, 0.2136], ["Si", 0.0, 0.0, 0.2136], ["Si", 0.1667, 0.3333, 0.2136], ["Si", 0.3333, 0.6667, 0.2136], ["Si", 0.3333, 0.1667, 0.2136], ["Si", 0.5, 0.5, 0.2136], ["Si", 0.6667, 0.8333, 0.2136], ["Si", 0.5, 1.0, 0.2136], ["Si", 0.6667, 0.3333, 0.2136], ["Si", 0.8333, 0.6667, 0.2136], ["Si", 0.8333, 0.1667, 0.2136], ["C", 0.1667, 0.6667, 0.227], ["C", 0.3333, 0.0, 0.227], ["C", 0.1667, 0.1667, 0.227], ["C", 0.3333, 0.5, 0.227], ["C", 0.5, 0.8333, 0.227], ["C", 0.5, 0.3333, 0.227], ["C", 0.6667, 0.6667, 0.227], ["C", 0.8333, 0.0, 0.227], ["C", 0.6667, 0.1667, 0.227], ["C", 0.8333, 0.5, 0.227], ["C", 0.0, 0.8333, 0.227], ["C", 0.0, 0.3333, 0.227], ["H", 0.1667, 0.6667, 0.2497], ["H", 0.3333, 0.0, 0.2497], ["H", 0.1667, 0.1667, 0.2497], ["H", 0.3333, 0.5, 0.2497], ["H", 0.5, 0.8333, 0.2497], ["H", 0.5, 0.3333, 0.2497], ["H", 0.6667, 0.6667, 0.2497], ["H", 0.8333, 0.0, 0.2497], ["H", 0.6667, 0.1667, 0.2497], ["H", 0.8333, 0.5, 0.2497], ["H", 0.0, 0.8333, 0.2497], ["H", 0.0, 0.3333, 0.2497], ["O", 0.1674, 0.9655, 0.922], ["O", 0.0018, 0.783, 0.6601], ["O", 0.1453, 0.8788, 0.7844], ["Ge", 0.2965, 0.3184, 0.6346], ["Ge", 0.7044, 0.317, 0.834], ["Ge", 0.3496, 0.2526, 0.9003], ["O", 0.6841, 0.4588, 0.8212], ["O", 0.0193, 0.9339, 0.7077], ["Ge", 0.0076, 0.0196, 0.7381], ["O", 0.9841, 0.5105, 0.6161], ["O", 0.4303, 0.7735, 0.8683], ["O", 0.2903, 0.8122, 0.9144], ["Ge", 0.8277, 0.508, 0.6297], ["Ge", 0.3568, 0.1201, 0.8414], ["O", 0.479, 0.3721, 0.7445], ["O", 0.2981, 0.63, 0.9644], ["O", 0.6927, 0.2829, 0.7529], ["Ge", 0.0248, 0.4958, 0.8446], ["O", 0.4737, 0.6237, 0.7405], ["O", 0.3185, 0.1617, 0.9664], ["O", 0.1956, 0.2213, 0.9191], ["O", 0.9987, 0.3304, 0.923], ["O", 0.3059, 0.1601, 0.8092], ["O", 0.6841, 0.8486, 0.9651], ["Ge", 0.1458, 0.7776, 0.8129], ["O", 0.6407, 0.3357, 0.702], ["O", 0.7102, 0.2076, 0.9203], ["Ge", 0.1439, 0.4644, 0.9456], ["Ge", 0.3934, 0.8357, 0.8377], ["Ge", 0.5209, 0.2349, 0.7371], ["O", 0.6802, 0.3517, 0.615], ["O", 0.0074, 0.9791, 0.6167], ["O", 0.0173, 0.1392, 0.796], ["O", 0.3861, 0.1159, 0.711], ["O", 0.1659, 0.3342, 0.9663], ["O", 0.8318, 0.1688, 0.9659], ["Ge", 0.5502, 0.5505, 0.926], ["Ge", 0.2687, 0.0648, 0.7769], ["Ge", 0.4317, 0.8793, 0.6392], ["O", 0.5066, 0.977, 0.8158], ["O", 0.4485, 0.4396, 0.8979], ["O", 0.0074, 0.0143, 0.966], ["Ge", 0.7421, 0.0319, 0.7292], ["O", 0.2708, 0.713, 0.8126], ["Ge", 0.1618, 0.0921, 0.9448], ["O", 0.58, 0.7225, 0.9154], ["O", 0.874, 0.7867, 0.8126], ["O", 0.1814, 0.1163, 0.7522], ["O", 0.0125, 0.4947, 0.9652], ["O", 0.752, 0.2342, 0.8066], ["O", 0.7059, 0.135, 0.7052], ["O", 0.9034, 0.3423, 0.6656], ["O", 0.3445, 0.7169, 0.6181], ["Si", 0.0903, 0.9185, 0.6381], ["O", 0.1841, 0.0549, 0.6594], ["O", 0.4355, 0.289, 0.6619], ["O", 0.8501, 0.3801, 0.8574], ["Ge", 0.4479, 0.4898, 0.7657], ["O", 0.7097, 0.5404, 0.9202], ["O", 0.4579, 0.4751, 0.6185], ["O", 0.2578, 0.5309, 0.9139], ["O", 0.8335, 0.6602, 0.6138], ["O", 0.5591, 0.8796, 0.6621], ["Si", 0.8468, 0.1944, 0.9317], ["O", 0.9285, 0.4561, 0.7209], ["Ge", 0.8694, 0.4286, 0.757], ["Si", 0.1631, 0.8187, 0.9317], ["Ge", 0.2824, 0.6741, 0.8935], ["Ge", 0.0947, 0.3327, 0.7937], ["O", 0.8661, 0.1911, 0.6167], ["O", 0.1756, 0.8284, 0.9659], ["O", 0.3151, 0.1828, 0.6145], ["O", 0.1381, 0.6193, 0.8694], ["O", 0.8186, 0.0428, 0.9169], ["Ge", 0.5921, 0.4373, 0.6789], ["Si", 0.859, 0.6726, 0.9323], ["O", 0.8701, 0.8223, 0.9213], ["O", 0.6817, 0.8554, 0.6153], ["O", 0.8811, 0.0641, 0.6628], ["O", 0.2798, 0.1733, 0.8671], ["O", 0.1602, 0.332, 0.6125], ["Ge", 0.891, 0.7883, 0.6876], ["O", 0.7717, 0.6622, 0.7135], ["O", 0.7678, 0.5131, 0.6638], ["O", 0.7406, 0.9514, 0.8134], ["O", 0.8757, 0.8959, 0.7617], ["O", 0.5011, 0.027, 0.9631], ["O", 0.1627, 0.2995, 0.6614], ["O", 0.9924, 0.6185, 0.8228], ["O", 0.3502, 0.941, 0.6635], ["Ge", 0.6101, 0.6778, 0.715], ["O", 0.4995, 0.5052, 0.9621], ["O", 0.9339, 0.1307, 0.73], ["O", 0.1679, 0.8593, 0.6159], ["O", 0.5113, 0.0201, 0.6146], ["O", 0.8462, 0.6702, 0.9663], ["Ge", 0.7398, 0.869, 0.9299], ["O", 0.6498, 0.3315, 0.9653], ["Ge", 0.3488, 0.0968, 0.6753], ["Ge", 0.7629, 0.6069, 0.7979], ["Ge", 0.8095, 0.3212, 0.6978], ["O", 0.6795, 0.8656, 0.712], ["O", 0.4538, 0.1844, 0.9149], ["Ge", 0.727, 0.9085, 0.6507], ["O", 0.2748, 0.4101, 0.7809], ["O", 0.4326, 0.097, 0.7638], ["O", 0.6545, 0.0073, 0.7616], ["O", 0.5159, 0.5421, 0.6881], ["O", 0.098, 0.4, 0.828], ["O", 0.2681, 0.9167, 0.8413], ["O", 0.5395, 0.1957, 0.8501], ["Ge", 0.8854, 0.9472, 0.7976], ["Ge", 0.5679, 0.1852, 0.9415], ["O", 0.9996, 0.3926, 0.772], ["Ge", 0.6696, 0.0509, 0.7975], ["Ge", 0.9792, 0.2411, 0.6484], ["O", 0.6007, 0.5992, 0.787], ["O", 0.8622, 0.5786, 0.7707], ["O", 0.7528, 0.7743, 0.6652], ["O", 0.0077, 0.6797, 0.9224]]}, "structure_after_r2scan": {"lattice_angstrom": [[9.228, 5.328, 0.0], [-9.228, 5.328, 0.0], [0.0, 0.0, 47.147]], "sites_fractional": [["Si", 0.998, 0.5026, 0.5812], ["Si", 0.1664, 0.8363, 0.5809], ["Si", 0.0018, 0.9958, 0.5818], ["Si", 0.1632, 0.3349, 0.5785], ["Si", 0.3363, 0.6754, 0.5831], ["Si", 0.3306, 0.1689, 0.5803], ["Si", 0.4915, 0.4949, 0.5835], ["Si", 0.6704, 0.8362, 0.5813], ["Si", 0.5034, 0.0038, 0.5807], ["Si", 0.6663, 0.3338, 0.5803], ["Si", 0.8303, 0.6651, 0.5795], ["Si", 0.8408, 0.1705, 0.5827], ["C", 0.1675, 0.6691, 0.5691], ["C", 0.3343, 0.0025, 0.5682], ["C", 0.1635, 0.1658, 0.5671], ["C", 0.3329, 0.505, 0.5688], ["C", 0.5028, 0.8362, 0.5682], ["C", 0.499, 0.3342, 0.5682], ["C", 0.6612, 0.664, 0.569], ["C", 0.8374, 0.0021, 0.5689], ["C", 0.6711, 0.1687, 0.5687], ["C", 0.8324, 0.5001, 0.5667], ["C", 0.9989, 0.8317, 0.5673], ["C", 0.9987, 0.3372, 0.5675], ["Si", 0.1668, 0.6668, 0.5283], ["Si", 0.3335, 0.0005, 0.5279], ["Si", 0.1654, 0.1656, 0.5275], ["Si", 0.3341, 0.5019, 0.5282], ["Si", 0.5003, 0.8334, 0.5281], ["Si", 0.4999, 0.3339, 0.528], ["Si", 0.6645, 0.6652, 0.5283], ["Si", 0.8345, 0.0007, 0.5283], ["Si", 0.668, 0.1669, 0.5281], ["Si", 0.8333, 0.4998, 0.5273], ["Si", 0.9998, 0.8332, 0.5275], ["Si", 0.9991, 0.3339, 0.5276], ["C", 0.1667, 0.5, 0.5146], ["C", 0.3333, 0.8333, 0.5146], ["C", 0.1667, 1.0, 0.5146], ["C", 0.3333, 0.3333, 0.5146], ["C", 0.5, 0.6667, 0.5146], ["C", 0.5, 0.1667, 0.5146], ["C", 0.6667, 0.5, 0.5146], ["C", 0.8333, 0.8333, 0.5146], ["C", 0.6667, 1.0, 0.5146], ["C", 0.8333, 0.3333, 0.5146], ["C", 0.0, 0.6667, 0.5146], ["C", 0.0, 0.1667, 0.5146], ["Si", 0.1667, 0.5, 0.4744], ["Si", 0.3333, 0.8333, 0.4744], ["Si", 0.1667, 1.0, 0.4744], ["Si", 0.3333, 0.3333, 0.4744], ["Si", 0.5, 0.6667, 0.4744], ["Si", 0.5, 0.1667, 0.4744], ["Si", 0.6667, 0.5, 0.4744], ["Si", 0.8333, 0.8333, 0.4744], ["Si", 0.6667, 1.0, 0.4744], ["Si", 0.8333, 0.3333, 0.4744], ["Si", 0.0, 0.6667, 0.4744], ["Si", 0.0, 0.1667, 0.4744], ["C", 0.1667, 0.6667, 0.4611], ["C", 0.3333, 0.0, 0.4611], ["C", 0.1667, 0.1667, 0.4611], ["C", 0.3333, 0.5, 0.4611], ["C", 0.5, 0.8333, 0.4611], ["C", 0.5, 0.3333, 0.4611], ["C", 0.6667, 0.6667, 0.4611], ["C", 0.8333, 0.0, 0.4611], ["C", 0.6667, 0.1667, 0.4611], ["C", 0.8333, 0.5, 0.4611], ["C", 0.0, 0.8333, 0.4611], ["C", 0.0, 0.3333, 0.4611], ["Si", 0.1667, 0.6667, 0.421], ["Si", 0.3333, 0.0, 0.421], ["Si", 0.1667, 0.1667, 0.421], ["Si", 0.3333, 0.5, 0.421], ["Si", 0.5, 0.8333, 0.421], ["Si", 0.5, 0.3333, 0.421], ["Si", 0.6667, 0.6667, 0.421], ["Si", 0.8333, 0.0, 0.421], ["Si", 0.6667, 0.1667, 0.421], ["Si", 0.8333, 0.5, 0.421], ["Si", 0.0, 0.8333, 0.421], ["Si", 0.0, 0.3333, 0.421], ["C", 1.0, 0.5, 0.4078], ["C", 0.1667, 0.8333, 0.4078], ["C", 0.0, 0.0, 0.4078], ["C", 0.1667, 0.3333, 0.4078], ["C", 0.3333, 0.6667, 0.4078], ["C", 0.3333, 0.1667, 0.4078], ["C", 0.5, 0.5, 0.4078], ["C", 0.6667, 0.8333, 0.4078], ["C", 0.5, 1.0, 0.4078], ["C", 0.6667, 0.3333, 0.4078], ["C", 0.8333, 0.6667, 0.4078], ["C", 0.8333, 0.1667, 0.4078], ["Si", 1.0, 0.5, 0.3676], ["Si", 0.1667, 0.8333, 0.3676], ["Si", 0.0, 0.0, 0.3676], ["Si", 0.1667, 0.3333, 0.3676], ["Si", 0.3333, 0.6667, 0.3676], ["Si", 0.3333, 0.1667, 0.3676], ["Si", 0.5, 0.5, 0.3676], ["Si", 0.6667, 0.8333, 0.3676], ["Si", 0.5, 1.0, 0.3676], ["Si", 0.6667, 0.3333, 0.3676], ["Si", 0.8333, 0.6667, 0.3676], ["Si", 0.8333, 0.1667, 0.3676], ["C", 0.1667, 0.6667, 0.3543], ["C", 0.3333, 0.0, 0.3543], ["C", 0.1667, 0.1667, 0.3543], ["C", 0.3333, 0.5, 0.3543], ["C", 0.5, 0.8333, 0.3543], ["C", 0.5, 0.3333, 0.3543], ["C", 0.6667, 0.6667, 0.3543], ["C", 0.8333, 0.0, 0.3543], ["C", 0.6667, 0.1667, 0.3543], ["C", 0.8333, 0.5, 0.3543], ["C", 0.0, 0.8333, 0.3543], ["C", 0.0, 0.3333, 0.3543], ["H", 0.1667, 0.6667, 0.3316], ["H", 0.3333, 0.0, 0.3316], ["H", 0.1667, 0.1667, 0.3316], ["H", 0.3333, 0.5, 0.3316], ["H", 0.5, 0.8333, 0.3316], ["H", 0.5, 0.3333, 0.3316], ["H", 0.6667, 0.6667, 0.3316], ["H", 0.8333, 0.0, 0.3316], ["H", 0.6667, 0.1667, 0.3316], ["H", 0.8333, 0.5, 0.3316], ["H", 0.0, 0.8333, 0.3316], ["H", 0.0, 0.3333, 0.3316], ["Si", 0.0013, 0.4971, 0.0001], ["Si", 0.1678, 0.8289, 0.0007], ["Si", 0.0007, 0.0003, 0.001], ["Si", 0.167, 0.3314, 0.0016], ["Si", 0.3258, 0.6581, 0.9986], ["Si", 0.33, 0.1641, 0.0012], ["Si", 0.4992, 0.4994, 0.9978], ["Si", 0.6689, 0.8343, 0.9995], ["Si", 0.5002, 0.0028, 0.9985], ["Si", 0.6639, 0.3313, 0.0002], ["Si", 0.8351, 0.6654, 0.0005], ["Si", 0.8342, 0.1667, 0.0005], ["C", 0.1654, 0.6641, 0.0141], ["C", 0.3333, 0.9984, 0.0133], ["C", 0.1657, 0.165, 0.0144], ["C", 0.3354, 0.4987, 0.0133], ["C", 0.4975, 0.8316, 0.0106], ["C", 0.498, 0.3331, 0.0127], ["C", 0.6664, 0.6654, 0.0122], ["C", 0.8336, 0.9995, 0.0135], ["C", 0.6665, 0.1659, 0.0132], ["C", 0.8329, 0.4974, 0.0128], ["C", 0.0014, 0.8329, 0.0132], ["C", 0.9999, 0.3314, 0.0141], ["Si", 0.1665, 0.666, 0.0535], ["Si", 0.3336, 0.9995, 0.0533], ["Si", 0.1664, 0.1665, 0.0539], ["Si", 0.3343, 0.5001, 0.0531], ["Si", 0.499, 0.8329, 0.0522], ["Si", 0.4994, 0.3338, 0.053], ["Si", 0.6659, 0.6659, 0.0528], ["Si", 0.8334, 0.9999, 0.0534], ["Si", 0.6664, 0.1664, 0.0532], ["Si", 0.8334, 0.4992, 0.0531], ["Si", 0.0003, 0.8332, 0.0533], ["Si", 0.9998, 0.3331, 0.0536], ["C", 0.1667, 0.5, 0.0666], ["C", 0.3333, 0.8333, 0.0666], ["C", 0.1667, 1.0, 0.0666], ["C", 0.3333, 0.3333, 0.0666], ["C", 0.5, 0.6667, 0.0666], ["C", 0.5, 0.1667, 0.0666], ["C", 0.6667, 0.5, 0.0666], ["C", 0.8333, 0.8333, 0.0666], ["C", 0.6667, 1.0, 0.0666], ["C", 0.8333, 0.3333, 0.0666], ["C", 0.0, 0.6667, 0.0666], ["C", 0.0, 0.1667, 0.0666], ["Si", 0.1667, 0.5, 0.1068], ["Si", 0.3333, 0.8333, 0.1068], ["Si", 0.1667, 1.0, 0.1068], ["Si", 0.3333, 0.3333, 0.1068], ["Si", 0.5, 0.6667, 0.1068], ["Si", 0.5, 0.1667, 0.1068], ["Si", 0.6667, 0.5, 0.1068], ["Si", 0.8333, 0.8333, 0.1068], ["Si", 0.6667, 1.0, 0.1068], ["Si", 0.8333, 0.3333, 0.1068], ["Si", 0.0, 0.6667, 0.1068], ["Si", 0.0, 0.1667, 0.1068], ["C", 0.1667, 0.6667, 0.1202], ["C", 0.3333, 0.0, 0.1202], ["C", 0.1667, 0.1667, 0.1202], ["C", 0.3333, 0.5, 0.1202], ["C", 0.5, 0.8333, 0.1202], ["C", 0.5, 0.3333, 0.1202], ["C", 0.6667, 0.6667, 0.1202], ["C", 0.8333, 0.0, 0.1202], ["C", 0.6667, 0.1667, 0.1202], ["C", 0.8333, 0.5, 0.1202], ["C", 0.0, 0.8333, 0.1202], ["C", 0.0, 0.3333, 0.1202], ["Si", 0.1667, 0.6667, 0.1602], ["Si", 0.3333, 0.0, 0.1602], ["Si", 0.1667, 0.1667, 0.1602], ["Si", 0.3333, 0.5, 0.1602], ["Si", 0.5, 0.8333, 0.1602], ["Si", 0.5, 0.3333, 0.1602], ["Si", 0.6667, 0.6667, 0.1602], ["Si", 0.8333, 0.0, 0.1602], ["Si", 0.6667, 0.1667, 0.1602], ["Si", 0.8333, 0.5, 0.1602], ["Si", 0.0, 0.8333, 0.1602], ["Si", 0.0, 0.3333, 0.1602], ["C", 1.0, 0.5, 0.1735], ["C", 0.1667, 0.8333, 0.1735], ["C", 0.0, 0.0, 0.1735], ["C", 0.1667, 0.3333, 0.1735], ["C", 0.3333, 0.6667, 0.1735], ["C", 0.3333, 0.1667, 0.1735], ["C", 0.5, 0.5, 0.1735], ["C", 0.6667, 0.8333, 0.1735], ["C", 0.5, 1.0, 0.1735], ["C", 0.6667, 0.3333, 0.1735], ["C", 0.8333, 0.6667, 0.1735], ["C", 0.8333, 0.1667, 0.1735], ["Si", 1.0, 0.5, 0.2136], ["Si", 0.1667, 0.8333, 0.2136], ["Si", 0.0, 0.0, 0.2136], ["Si", 0.1667, 0.3333, 0.2136], ["Si", 0.3333, 0.6667, 0.2136], ["Si", 0.3333, 0.1667, 0.2136], ["Si", 0.5, 0.5, 0.2136], ["Si", 0.6667, 0.8333, 0.2136], ["Si", 0.5, 1.0, 0.2136], ["Si", 0.6667, 0.3333, 0.2136], ["Si", 0.8333, 0.6667, 0.2136], ["Si", 0.8333, 0.1667, 0.2136], ["C", 0.1667, 0.6667, 0.227], ["C", 0.3333, 0.0, 0.227], ["C", 0.1667, 0.1667, 0.227], ["C", 0.3333, 0.5, 0.227], ["C", 0.5, 0.8333, 0.227], ["C", 0.5, 0.3333, 0.227], ["C", 0.6667, 0.6667, 0.227], ["C", 0.8333, 0.0, 0.227], ["C", 0.6667, 0.1667, 0.227], ["C", 0.8333, 0.5, 0.227], ["C", 0.0, 0.8333, 0.227], ["C", 0.0, 0.3333, 0.227], ["H", 0.1667, 0.6667, 0.2497], ["H", 0.3333, 0.0, 0.2497], ["H", 0.1667, 0.1667, 0.2497], ["H", 0.3333, 0.5, 0.2497], ["H", 0.5, 0.8333, 0.2497], ["H", 0.5, 0.3333, 0.2497], ["H", 0.6667, 0.6667, 0.2497], ["H", 0.8333, 0.0, 0.2497], ["H", 0.6667, 0.1667, 0.2497], ["H", 0.8333, 0.5, 0.2497], ["H", 0.0, 0.8333, 0.2497], ["H", 0.0, 0.3333, 0.2497], ["O", 0.1689, 0.956, 0.9221], ["O", 0.9978, 0.7668, 0.6587], ["O", 0.1498, 0.8392, 0.7878], ["Ge", 0.2952, 0.312, 0.6329], ["Ge", 0.7142, 0.2736, 0.8385], ["Ge", 0.3517, 0.2415, 0.9003], ["O", 0.6951, 0.4171, 0.8264], ["O", 0.0235, 0.8987, 0.7088], ["Ge", 0.0113, 0.9761, 0.7402], ["O", 0.9813, 0.5036, 0.6165], ["O", 0.4423, 0.7566, 0.8718], ["O", 0.2865, 0.7965, 0.9148], ["Ge", 0.8255, 0.5027, 0.6293], ["Ge", 0.3677, 0.0888, 0.8436], ["O", 0.48, 0.3207, 0.749], ["O", 0.2942, 0.6248, 0.965], ["O", 0.6918, 0.2369, 0.7566], ["Ge", 0.0359, 0.457, 0.8481], ["O", 0.4863, 0.5804, 0.7447], ["O", 0.3179, 0.157, 0.9664], ["O", 0.1943, 0.2079, 0.918], ["O", 0.0, 0.3251, 0.9235], ["O", 0.3328, 0.1254, 0.8093], ["O", 0.6823, 0.8439, 0.9652], ["Ge", 0.1512, 0.7385, 0.8163], ["O", 0.6579, 0.3088, 0.7045], ["O", 0.7117, 0.2036, 0.9206], ["Ge", 0.1424, 0.4563, 0.9473], ["Ge", 0.4014, 0.8054, 0.8402], ["Ge", 0.5257, 0.1905, 0.7382], ["O", 0.6774, 0.3463, 0.6151], ["O", 0.0099, 0.9738, 0.6171], ["O", 0.029, 0.0931, 0.8007], ["O", 0.393, 0.0913, 0.7107], ["O", 0.1648, 0.326, 0.967], ["O", 0.8313, 0.1644, 0.9662], ["Ge", 0.5476, 0.5406, 0.9265], ["Ge", 0.2777, 0.0207, 0.7781], ["Ge", 0.4353, 0.8634, 0.639], ["O", 0.5129, 0.9398, 0.8171], ["O", 0.4498, 0.4289, 0.8978], ["O", 0.0074, 0.0087, 0.9658], ["Ge", 0.7434, 0.9914, 0.7314], ["O", 0.2795, 0.6791, 0.8156], ["Ge", 0.162, 0.0829, 0.9448], ["O", 0.5766, 0.7132, 0.9163], ["O", 0.8795, 0.742, 0.8153], ["O", 0.1835, 0.0717, 0.7548], ["O", 0.0103, 0.4886, 0.9656], ["O", 0.7618, 0.1935, 0.8105], ["O", 0.7107, 0.0999, 0.7083], ["O", 0.9149, 0.3165, 0.6686], ["O", 0.345, 0.7029, 0.6182], ["Si", 0.0904, 0.9077, 0.6378], ["O", 0.1873, 0.0349, 0.6605], ["O", 0.4531, 0.2599, 0.6618], ["O", 0.8628, 0.3373, 0.8613], ["Ge", 0.4556, 0.4435, 0.7692], ["O", 0.7077, 0.5321, 0.9206], ["O", 0.4568, 0.4678, 0.6187], ["O", 0.2659, 0.5149, 0.9166], ["O", 0.8264, 0.6531, 0.6142], ["O", 0.5644, 0.8682, 0.6623], ["Si", 0.8473, 0.1888, 0.9321], ["O", 0.9365, 0.4091, 0.7252], ["Ge", 0.8719, 0.3764, 0.7607], ["Si", 0.1613, 0.8082, 0.9322], ["Ge", 0.2932, 0.6589, 0.8966], ["Ge", 0.102, 0.2858, 0.7974], ["O", 0.8645, 0.1784, 0.6174], ["O", 0.1744, 0.8225, 0.9661], ["O", 0.3126, 0.1747, 0.6148], ["O", 0.1528, 0.5912, 0.8707], ["O", 0.8162, 0.0356, 0.9173], ["Ge", 0.6013, 0.4012, 0.6802], ["Si", 0.8569, 0.6652, 0.9325], ["O", 0.8673, 0.8143, 0.9212], ["O", 0.6811, 0.8386, 0.6155], ["O", 0.8857, 0.0419, 0.6626], ["O", 0.294, 0.1591, 0.8664], ["O", 0.157, 0.3294, 0.6131], ["Ge", 0.8903, 0.7624, 0.6874], ["O", 0.7816, 0.6375, 0.7147], ["O", 0.7755, 0.4954, 0.6647], ["O", 0.7481, 0.9097, 0.816], ["O", 0.8824, 0.852, 0.7644], ["O", 0.502, 0.023, 0.9635], ["O", 0.1673, 0.2774, 0.6612], ["O", 0.9998, 0.5772, 0.8259], ["O", 0.3472, 0.9132, 0.6639], ["Ge", 0.6139, 0.6393, 0.7174], ["O", 0.4972, 0.4988, 0.9624], ["O", 0.9345, 0.0849, 0.7328], ["O", 0.1677, 0.8498, 0.6157], ["O", 0.5116, 0.0092, 0.6153], ["O", 0.8442, 0.6664, 0.9664], ["Ge", 0.7383, 0.8617, 0.9304], ["O", 0.6507, 0.328, 0.9655], ["Ge", 0.3533, 0.0732, 0.675], ["Ge", 0.7703, 0.5593, 0.8018], ["Ge", 0.8198, 0.2852, 0.7003], ["O", 0.6655, 0.8233, 0.7149], ["O", 0.4553, 0.1749, 0.9153], ["Ge", 0.7282, 0.8878, 0.6508], ["O", 0.283, 0.3691, 0.7849], ["O", 0.431, 0.0396, 0.7621], ["O", 0.664, 0.9663, 0.7647], ["O", 0.5206, 0.4998, 0.6915], ["O", 0.1069, 0.3597, 0.831], ["O", 0.2749, 0.8845, 0.8439], ["O", 0.5474, 0.1501, 0.8536], ["Ge", 0.8913, 0.9022, 0.8002], ["Ge", 0.5707, 0.181, 0.9423], ["O", 0.9991, 0.335, 0.7755], ["Ge", 0.6788, 0.0116, 0.8002], ["Ge", 0.9822, 0.2193, 0.6478], ["O", 0.606, 0.5477, 0.7913], ["O", 0.8674, 0.5271, 0.7748], ["O", 0.7459, 0.7528, 0.6677], ["O", 0.0052, 0.6711, 0.9226]]}, "definitions": "The barrier for holes is the channel's valence edge less the insulator's, and that for electrons is the insulator's conduction edge less the channel's. By our own rule, the glass's valence edge passes over one filled level for every 20 anions, which in oxides usually puts it 0.2 to 0.7 eV under the highest, and with nitrogen can put it further. Its conduction edge passes over up to as many empty levels that are spread over fewer than ten atoms.", "run_times": ["r²SCAN and HSE06 on the channel's crystal (8 atoms): 8 s on 16 vCPUs (Intel Xeon).", "melt, quench and vibrations of the glass with PET-MAD, 6 runs (114 atoms): 1,705 to 5,040 s each on 4 vCPUs (AMD EPYC, Intel Xeon).", "r²SCAN relaxation of the glass in the DFT code, 6 runs (114 atoms): 172 to 354 s each on 16 vCPUs (AMD EPYC, Intel Xeon).", "levels of the glass in the DFT code, once with HSE06 and twice with dielectric-dependent PBE0, 6 runs (114 atoms): 438 to 730 s each on 16 vCPUs (AMD EPYC, Intel Xeon).", "melt and quench of the insulator on the channel with PET-MAD, 10 runs (288 atoms): 1,258 to 2,135 s each on 16 vCPUs (AMD EPYC).", "r²SCAN relaxation of the stack in the DFT code, 10 runs (384 atoms): 231 to 1,020 s each on 16 vCPUs (Intel Xeon)."]}